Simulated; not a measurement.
{"material": "amorphous Ti₅₃Ta₄₇ oxide", "family": "optical oxide films and glasses", "design": {"base": "Ta", "second": "Ti", "second_percent": 53, "third": null, "third_percent": 0, "fourth": null, "fourth_percent": 0}, "nominal_atomic_percent": {"O": 69.09, "Ta": 14.53, "Ti": 16.38}, "method": "One cell of this glass, which learned potentials quenched from the melt and DFT then relaxed. One cell's values scatter about the glass's. Springs kept the hot anions from pairing. So fast a quench leaves more disorder than a real glass has, and the composition may really crystallise or unmix. VASP then calculated the cells in r²SCAN+rVV10 at one k-point, without spin. A cell counts as relaxed if no force is over 0.15 eV/Å. A learned potential proposes how the ions follow a strain or a field, and directions in which it slides are pinned. That can leave one cell's modulus a fifth too high. The moduli are Voigt's averages, an upper bound. Neighbours are counted within 1.32 times the cation's usual distance to its three nearest anions, and their means are over the cations. The mean bond length averages each kind of bond's median. The formation energy is from the elements' crystals and molecules, whose runs had their own cutoff and k-meshes, with no correction. The electrons' responses are plain r²SCAN's. The spectrum is of independent electrons on a finer mesh, with the empty bands raised by HSE06's shift. Tauc's line is fitted where α is 30,000 to 200,000 per cm, and no gap is given where it ends well below the cells' lowest transitions. The index is at 633 nm, from ε∞ in a finite field, with that spectrum's dispersion.", "check_against_measurements": {"summary": "Against measurements on dense films and bulk glasses of oxides and oxynitrides, this method's mean error, and its root-mean-square error in a change, were: density 1% low and 5% (45 cases); Young's modulus 18% low and 21% (29 cases); index 1% high and 3% (34 cases); dielectric constant κ 3% low and 37% (76 cases); Tauc gap 13% low and 23% (31 cases, and 1 with no value). Over amorphous materials of all sorts, they were 1% high and 2% for 50 bond lengths, and 1% high and 13% for 53 coordination numbers. No formation energy or thermal conductivity was compared.", "properties": {"density": {"bar": "met", "least_change_taken_as_resolved": "12%"}, "Young's modulus": {"bar": "missed, with an error in a change of 21% (23% among films), against a bar of 11% and 64% for predicting no change", "least_change_taken_as_resolved": "26%"}, "refractive index": {"bar": "missed, with an error in a change of 4.1% among films, against a bar of 3.5% and 19% for predicting no change", "least_change_taken_as_resolved": "7%"}, "dielectric constant κ": {"bar": "missed, with an error in a change of 37% (45% among films), against a bar of 15% and 90% for predicting no change", "least_change_taken_as_resolved": "57%"}, "Tauc gap": {"bar": "missed, with an error in a change of 23%, against a bar of 9% and 39% for predicting no change", "least_change_taken_as_resolved": "26%"}, "mean bond length": {"bar": "missed, with an error in a change of 2.7% among films, against a bar of 2% and 22% for predicting no change", "least_change_taken_as_resolved": "4%"}, "mean coordination number": {"bar": "missed, with an error in a change of 13% (15% among films), against a bar of 10% and 69% for predicting no change", "least_change_taken_as_resolved": "17%"}}}, "atoms_in_the_cell": {"O": 67, "Ta": 14, "Ti": 16}, "density_g_per_cm3": 6.183, "youngs_modulus_gpa": 132.828, "mean_coordination": 5.833, "mean_bond_length_angstrom": 1.971, "formation_energy_ev_per_atom": -3.164, "static_dielectric_constant": 21.766, "refractive_index": 2.301, "tauc_gap_ev": 4.101, "bulk_modulus_gpa": 118.558, "shear_modulus_gpa": 50.571, "electronic_dielectric_constant": 5.024, "hse06_gap_between_levels_at_gamma_ev": 4.246, "failures": [], "structure_from_the_learned_potential": {"cubic_cell_side_angstrom": 10.576, "positions_angstrom": {"O": [[5.379, 1.678, 1.299], [3.31, 5.07, 3.963], [0.445, 6.73, 1.832], [5.069, 5.574, 6.733], [8.697, 0.312, 6.641], [4.545, 10.044, 9.956], [0.938, 9.926, 3.304], [6.976, 5.929, 5.19], [2.834, 9.246, 1.624], [7.842, 8.169, 6.007], [5.793, 4.393, 2.956], [2.417, 1.21, 0.542], [0.879, 3.032, 10.388], [5.816, 6.159, 1.148], [6.769, 10.147, 4.455], [3.866, 0.475, 7.38], [0.824, 7.045, 9.49], [7.152, 4.729, 7.617], [5.218, 9.273, 2.151], [8.15, 6.541, 0.764], [6.112, 2.387, 8.629], [9.672, 8.774, 0.164], [8.373, 0.044, 2.191], [3.655, 1.79, 4.902], [0.722, 5.384, 4.434], [5.324, 3.547, 5.151], [1.436, 1.791, 8.185], [0.76, 4.029, 2.508], [6.495, 10.315, 8.069], [3.907, 3.213, 7.396], [2.431, 6.399, 6.488], [3.86, 0.8, 2.828], [9.574, 0.584, 9.225], [7.139, 9.162, 0.554], [7.645, 7.875, 3.068], [1.427, 9.979, 9.458], [2.994, 8.425, 8.096], [2.998, 5.525, 9.091], [7.462, 1.084, 10.187], [3.397, 6.652, 1.742], [8.78, 2.857, 8.34], [7.352, 7.261, 8.864], [5.346, 7.942, 7.314], [3.506, 9.286, 4.437], [4.963, 4.054, 10.401], [9.336, 10.203, 4.509], [9.429, 3.931, 5.649], [7.568, 3.659, 0.883], [6.626, 1.86, 3.69], [0.906, 8.524, 6.392], [1.687, 0.45, 5.793], [9.954, 7.573, 4.802], [8.56, 5.34, 3.158], [7.013, 2.057, 6.403], [5.02, 7.117, 3.877], [4.826, 7.024, 9.703], [1.217, 1.809, 3.19], [0.53, 4.523, 7.947], [2.265, 4.825, 0.768], [9.403, 2.031, 3.984], [8.963, 6.269, 7.168], [1.444, 3.041, 5.635], [3.505, 3.231, 2.222], [9.736, 8.929, 7.963], [10.02, 5.205, 10.269], [2.1, 7.391, 3.723], [10.351, 0.757, 1.033]], "Ta": [[7.806, 1.16, 8.152], [4.893, 2.431, 3.452], [1.903, 5.695, 2.64], [2.673, 1.844, 6.758], [0.745, 1.151, 9.854], [3.752, 6.693, 7.77], [9.297, 4.431, 7.412], [6.64, 7.47, 10.536], [6.253, 2.627, 0.017], [0.233, 3.401, 4.335], [6.968, 6.745, 6.998], [2.458, 0.202, 4.102], [5.739, 3.507, 6.998], [0.958, 8.548, 8.382]], "Ti": [[4.769, 9.731, 8.194], [6.951, 9.502, 2.772], [8.784, 10.347, 0.335], [10.17, 0.501, 3.009], [3.847, 8.203, 2.952], [3.883, 10.513, 1.054], [7.866, 0.957, 4.913], [1.961, 2.807, 1.529], [1.185, 7.029, 5.216], [7.247, 5.097, 1.928], [5.009, 5.412, 4.416], [4.066, 5.612, 0.221], [8.367, 6.787, 4.282], [1.056, 4.829, 9.673], [10.011, 6.963, 0.405], [9.488, 9.079, 6.105]]}}, "structure_relaxed_by_dft": {"cubic_cell_side_angstrom": 10.549, "positions_angstrom": {"O": [[5.346, 1.624, 1.255], [3.272, 5.067, 3.922], [0.348, 6.547, 1.652], [5.068, 5.564, 6.713], [8.735, 0.333, 6.633], [4.523, 9.985, 9.928], [0.908, 9.872, 3.34], [6.958, 5.912, 5.167], [2.806, 9.267, 1.635], [7.808, 8.189, 6.004], [5.75, 4.377, 2.955], [2.406, 1.245, 0.538], [0.78, 3.065, 10.381], [5.768, 6.176, 1.174], [6.728, 10.113, 4.463], [3.902, 0.486, 7.35], [0.877, 6.991, 9.457], [7.155, 4.756, 7.651], [5.202, 9.219, 2.117], [8.105, 6.466, 0.724], [6.117, 2.378, 8.618], [9.654, 8.701, 0.166], [8.346, 0.022, 2.208], [3.682, 1.779, 4.917], [0.681, 5.419, 4.423], [5.327, 3.551, 5.149], [1.477, 1.776, 8.192], [0.732, 4.004, 2.555], [6.516, 10.277, 8.071], [3.939, 3.223, 7.4], [2.43, 6.412, 6.441], [3.89, 0.776, 2.854], [9.557, 0.551, 9.217], [7.14, 9.142, 0.548], [7.602, 7.811, 3.067], [1.415, 9.945, 9.468], [2.996, 8.413, 8.072], [2.983, 5.499, 9.07], [7.474, 1.083, 10.193], [3.33, 6.657, 1.695], [8.763, 2.85, 8.347], [7.344, 7.271, 8.839], [5.325, 7.93, 7.274], [3.473, 9.232, 4.428], [4.955, 4.042, 10.409], [9.272, 10.181, 4.497], [9.527, 3.941, 5.852], [7.556, 3.648, 0.895], [6.625, 1.846, 3.653], [0.907, 8.551, 6.373], [1.703, 0.466, 5.795], [9.924, 7.606, 4.774], [8.534, 5.279, 3.156], [7.017, 2.047, 6.392], [4.992, 7.095, 3.854], [4.813, 6.985, 9.653], [1.225, 1.776, 3.198], [0.759, 4.399, 7.876], [2.26, 4.757, 0.767], [9.374, 2.044, 4.024], [8.96, 6.274, 7.082], [1.519, 3.067, 5.615], [3.486, 3.185, 2.24], [9.705, 8.871, 7.967], [9.795, 5.222, 9.669], [2.019, 7.395, 3.635], [10.323, 0.73, 1.05]], "Ta": [[7.822, 1.145, 8.138], [4.882, 2.438, 3.47], [1.838, 5.685, 2.606], [2.699, 1.882, 6.742], [0.753, 1.167, 9.841], [3.748, 6.685, 7.74], [9.361, 4.521, 7.677], [6.598, 7.46, 10.507], [6.246, 2.608, 0.019], [0.187, 3.441, 4.437], [6.963, 6.747, 6.971], [2.448, 0.21, 4.092], [5.779, 3.516, 6.997], [0.966, 8.532, 8.368]], "Ti": [[4.772, 9.71, 8.159], [6.915, 9.463, 2.803], [8.748, 10.319, 0.355], [10.153, 0.506, 3.015], [3.809, 8.183, 2.929], [3.885, 10.507, 1.048], [7.846, 0.982, 4.898], [1.925, 2.811, 1.558], [1.17, 7.063, 5.185], [7.195, 5.075, 1.935], [4.957, 5.408, 4.425], [4.045, 5.588, 0.231], [8.364, 6.736, 4.268], [1.086, 4.826, 9.57], [9.898, 6.917, 0.238], [9.465, 9.071, 6.095]]}}, "run_times": ["melt and quench on the learned potential PET-MAD-S 1.6 (with VASP's single points, to correct its pressure), 6 runs (97 atoms): 6,552 to 10,941 s each on 4 vCPUs (AMD EPYC).", "r²SCAN+rVV10 relaxation in VASP, 6 runs (97 atoms): 517 to 6,680 s each on 16 vCPUs (AMD EPYC, Intel Xeon).", "r²SCAN response to a field in VASP, 4 runs (97 atoms): 1,669 to 2,674 s each on 16 vCPUs (AMD EPYC).", "r²SCAN+rVV10 force constants in VASP, 4 runs (97 atoms): 452 to 1,209 s each on 16 vCPUs (AMD EPYC, Intel Xeon).", "r²SCAN+rVV10 elastic constants in VASP, 6 runs (97 atoms): 786 to 1,387 s each on 16 vCPUs (AMD EPYC, Intel Xeon).", "HSE06 levels in VASP, 4 runs (97 atoms): 278 to 312 s each on 16 vCPUs (AMD EPYC).", "r²SCAN optical spectrum in VASP, 4 runs (97 atoms): 600 to 834 s each on 16 vCPUs (AMD EPYC, Intel Xeon)."]}